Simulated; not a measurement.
{"formula": "Ir2Cu3Zn4", "space_group": "C2/m", "property": "orbital make-up of the electronic states", "method": {"name": "r²SCAN, with Löwdin's projections of the states", "program": "our DFT code", "known_error": "In our tests on 61 crystals, our DFT code and VASP agreed within 0.05 eV on a centre and 1 point on a share nine times in ten, but another choice of orbitals often changes a share by 10 to 60% of itself, and typically moves a centre by 0.1 eV, or by 0.3 for an early metal's d and 0.7 for a metal's p."}, "notes": ["Our DFT code projects the states on free atoms' orbitals, made orthogonal by Löwdin's method, and our own script averages over energy, so counts and shares are approximate.", "A shell's centre is the mean energy of the middle 80% of its filled states, over all its element's atoms, and its marks are the means around their 10% and 90% points. Its count includes its share of the bonds, so a formally empty shell has one too.", "In our tests against measurement (in arXiv:1505.05245 and arXiv:2007.11150), r²SCAN put the d states of Zn and Cd 1.6 to 3.2 eV too high.", "Energies are from the Fermi level, and states are counted down to −12 eV, or −17 for Zn 3d. A shell may have gaps between its marks, so its centre is a mean and needn't be a level. Weight in a distant band can pull a mark far out, and the centre too.", "Densities of states are of both spins, and are converged to about 5%, except beside narrow peaks and in dips. Those at the Fermi level are averaged over about 0.1 eV, so beside a steep edge they take in its tail.", "These states are calculated without spin–orbit coupling, which would split Ir 5d."], "caution": "Some of these results are doubtful; see the notes after them.", "values": {"filled_shells": {"Ir 5d": {"electrons_per_atom": 8.6, "centre_eV": -2.45, "lower_mark_eV": -5.5, "upper_mark_eV": -0.8}, "Cu 3d": {"electrons_per_atom": 9.8, "centre_eV": -3.02, "lower_mark_eV": -4.3, "upper_mark_eV": -1.7}, "Zn 3d": {"electrons_per_atom": 10.0, "centre_eV": -7.43, "lower_mark_eV": -7.9, "upper_mark_eV": -6.6}}, "states_at_the_fermi_level_per_eV_per_atom": 0.33, "mean_states_per_eV_per_atom_in_ranges_from_the_fermi_level": {"−1.5 to 0 eV": 0.74, "−0.3 to 0 eV": 0.35, "0 to 0.3 eV": 0.31, "0 to 1.5 eV": 0.27}, "shares_at_the_fermi_level_percent": {"Ir 5d": 38, "Cu 3d": 11, "Zn 3d": 2, "the rest": 49}, "states_at_the_fermi_level_per_eV_per_atom_of_its_element": {"Ir 5d": 0.56, "Cu 3d": 0.11, "Zn 3d": 0.013}}, "structure": {"cell": {"a": 7.881, "b": 3.859, "c": 7.867, "beta": 102.65}, "sites": [["Ir", "4i", 0.3344, 0, 0.7795], ["Cu", "2a", 0, 0, 0], ["Cu", "4i", 0.3325, 0, 0.442], ["Zn", "4i", 0.0043, 0, 0.3366], ["Zn", "4i", 0.3327, 0, 0.111]], "relaxed_in": "r²SCAN", "starting_structure": "a calculated one from the Alexandria database"}, "ground_state": {"method": "r²SCAN", "program": "our DFT code", "energy_above_hull_meV_per_atom": 57, "magnetic_order": "none"}, "notes_on_the_results": {"notes": ["Within 1.5 eV of the Fermi level the density of states, per eV and atom and averaged over about 0.1 eV, is highest (1.60) at −1.35 eV. Within 1.5 eV of the Fermi level it is lowest (0.23) at +1.05 eV.", "The rest of the states lies in shells that aren't named, such as most elements' outer s, or in no orbital, as between the atoms. At the Fermi level it is so large that the named shells are a poor description. Most metals' empty p shells aren't projected on, so their neighbours' counts and shares take in part of that weight."]}, "run_times": {"this_property": ["Our DFT code, r²SCAN single point with density of states (9 atoms, 500 k-points, 3,249-point k-mesh for the density of states): 45 s on 16 vCPUs (AMD EPYC)."]}}